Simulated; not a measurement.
{"formula": "Rb(H2SeO3)(HSeO3)", "space_group": "P2_12_12_1", "property": "the gap and the moments in a hybrid functional", "method": {"name": "a hybrid functional, starting from the crystal as relaxed in r²SCAN", "program": "dft", "settings": {"hybrid": "B3LYP"}, "run_in": "B3LYP", "as_run": ["The DFT code calculated the crystal as relaxed in r²SCAN, with no atom moved, in B3LYP, which has 20% exact exchange at every range, with parameters fitted to molecules."], "in_general": "Bands and any moments are made self-consistent in the hybrid from the ground state's magnetic order, with atoms held and without spin–orbit coupling. The less a crystal screens, the more exact exchange it needs. In our tests against 125 nonmagnetic solids' measured gaps, HSE06 was mostly nearer where PBE0 gave under 5 eV, which averaged 0.5 too wide. PBE0 was nearer above. Beyond 6.5 eV both fell short. The DFT code gives the levels and the moments, and our own scripts find the band edges among them."}, "notes": ["The DFT code calculated the crystal as relaxed in r²SCAN, with no atom moved, in B3LYP, which has 20% exact exchange at every range, with parameters fitted to molecules."], "structure": {"cell": {"a": 5.941, "b": 6.268, "c": 17.84}, "sites": [["Rb", "4a", 0.016, 0.0224, 0.3341], ["H", "4a", 0.0269, 0.2485, 0.7174], ["H", "4a", 0.1502, 0.0416, 0.1375], ["H", "4a", 0.2275, 0.7041, 0.5158], ["Se", "4a", 0.0215, 0.9171, 0.9945], ["Se", "4a", 0.0378, 0.4476, 0.8557], ["O", "4a", 0.0276, 0.4461, 0.4129], ["O", "4a", 0.055, 0.72, 0.8311], ["O", "4a", 0.1742, 0.3234, 0.7879], ["O", "4a", 0.2053, 0.5654, 0.5444], ["O", "4a", 0.2389, 0.9025, 0.6773], ["O", "4a", 0.2437, 0.0721, 0.9769]], "relaxed_in": "r²SCAN", "starting_structure": "a measured one from the Crystallography Open Database"}, "values": {"band_gap_by_B3LYP_in_eV": 5.99}, "notes_on_the_results": {"notes": ["Band gap (B3LYP): 5.99 eV, indirect, from the zone-boundary point k = (0, 0.5, 0) to Γ. The least direct gap is 6.07 eV, at a point near k = (0, 0.44, 0). r²SCAN's own gap is 4.62 eV, and its least direct gap is 4.68 eV. Here k is in the reciprocal axes of the conventional cell."]}, "run_times": {"this_calculation": ["B3LYP single point with band energies (48 atoms, 12 k-points, bands at 7 k-points): 2.2 min on 32 vCPUs (Intel Xeon)."]}}